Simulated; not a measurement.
{"series": "XPS lines: H in place of O at the interface, for amorphous Al₂O₃ between electrodes, by the electrode", "what_changes": "the electrode. The atom with the hole differs too, as each member says", "about": "These values are gathered from the members' own records, and the series may have further members that aren't given here. A pair of members is compared in the methods that have both. The methods disagree on it if two put it in opposite orders, each by more than any stated margin, and it's otherwise too close to tell if one is within that margin. Signs are counted likewise. A percentage is null where the mean size is within the margin. Agreement between methods doesn't show that they're right.", "quantities": [{"quantity": "the change that the defect makes in an atom's Al 2p binding energy, in eV", "methods_and_checks": ["XPS binding energies by ΔSCF in VASP 6.6.1, with plane waves to 420 eV and PAW potentials, in the meta-GGA r²SCAN, the meta-GGA LAK and the GGA PBEsol, each self-consistent. A binding energy is the total energy with one core electron taken from one atom, less the ground state's, with the atoms held. The valence electrons relax about the hole. The hole is spherical and has no spin, and the other core electrons are frozen, so there are no multiplets, spin–orbit splittings, satellites or widths. The structures were relaxed beforehand in our DFT code's r²SCAN. The runs have the one k-point (¼, ¼, 0), 0.2 eV of Gaussian smearing and no spin. The electron goes to the Fermi level, so the cell stays neutral. The hole's periodic images are removed by this study's own model of a Gaussian charge between grounded plates, with the oxide's calculated optical permittivity. The metal's electrons screen the hole, partly on its own atom, whose gain is counted in the bands within about 1 eV of the Fermi level. Holes are made only in the metal and within about 5.5 Å of it, since in so small a cell a further one and its images can pull the oxide's conduction band down to the Fermi level. The defect has the lowest form that a search found near its site, from starts that were built by rule or proposed by learned potentials. It's named as it was built, and its bonds show what it became. Only a few of the added and near atoms have a hole. Most near ones were picked for a bond to an added atom or for the largest change of their potential in our DFT code, so they aren't typical. The Fermi level sets its charge. Its own images are removed by that model too, with the static permittivity and a charge that is fitted to the far atoms' levels. Each binding energy is calculated as a difference from the same line in a gas, and put on an absolute scale by the measured Al 2p at 79.33 eV in Al(C₅H₇O₂)₃ (as given in Schaaf, Lawrence Berkeley Laboratory preprint LBL-4176, 1975, on an old scale that is probably about 0.2 eV low). A shift uses no measured value. Against measurements, this study's HSE06 values (r²SCAN's at metals) were off on average by 0.32 eV (28.4%) in 55 shifts of atoms at interfaces or defects (with the right sign in 50 of the 51 of 0.3 eV or more), 0.33 eV (12.1%) in 16 shifts between layers (with the right sign in 16 of the 16 of 0.3 eV or more) and 0.42 eV (42% of a typical shift of 1 eV) in 38 lines counted from another element's or from a metal's Fermi level. Our marks are 25% with nine right signs in ten for each of the first two groups, and 0.5 eV for the third. By those, the first misses. Without GeO₂'s values, whose miss led us to change Ge's PAW file, the first group was 0.29 eV (26.6%) off, and the first misses. 49 more measured values have no calculated one. A measured peak's assignment to a bonding is itself often inferred, and some were measured on another shell, as Ga's and Ge's 3d. As a test of the frozen core, HSE06's shifts between gas molecules were set against all-electron ΔSCF in PySCF: Al 2p was, on average over 2 shifts, 0.15 eV (12%) off. Each value is one atom's, in one small model, and atoms of one bonding differ by a few tenths of an eV in a glass. The core is frozen but for the hole."], "members": [{"member": "Mo(110) with 6.2 more O per nm²: H in place of O (built at O150), 1.0 Å outside the electrode's outer plane at interface 1: Al113, 2.6 Å from the defect's centre, with bonds to four O", "r²SCAN": -0.16, "LAK": -0.18, "PBEsol": -0.14}, {"member": "TiN(001) with 5.2 more O per nm²: H in place of O (built at O302), 1.8 Å into the amorphous Al₂O₃ from the electrode's outer plane at interface 1: Al277, bonded to the added H, with bonds to three O and one H", "r²SCAN": 0.08, "LAK": 0.08, "PBEsol": 0.05}, {"member": "W(110) with 6.2 more O per nm²: H in place of O (built at O244), 1.5 Å into the amorphous Al₂O₃ from the electrode's outer plane at interface 1: Al141, bonded to the added H, with bonds to four O and one H", "note": "With the defect, O246 lies 1.6 Å from its own site in the clean stack; H260 lies 1.8 Å from the site of O244, on which it was put; 4 bonds beyond the defect's own atoms have formed or broken, so the changes include a rearrangement of the stack.", "r²SCAN": -0.25, "LAK": -0.28, "PBEsol": -0.25}], "agreement": {"margin": 0.1, "all methods": {"on_each_member's_sign": {"agree": 2, "disagree": 0, "too_close_to_tell": 1}, "on_each_pair's_order": {"agree": 2, "disagree": 0, "too_close_to_tell": 1}}, "LAK against r²SCAN": {"on_each_member's_sign": {"agree": 2, "disagree": 0, "too_close_to_tell": 1}, "on_each_pair's_order": {"agree": 2, "disagree": 0, "too_close_to_tell": 1}, "mean_difference": -0.0167, "mean_absolute_difference_as_percent_of_the_mean_size": 10.2, "mean_absolute_difference_in_changes_between_members_as_percent_of_their_mean_size": 9.1}, "PBEsol against r²SCAN": {"on_each_member's_sign": {"agree": 2, "disagree": 0, "too_close_to_tell": 1}, "on_each_pair's_order": {"agree": 2, "disagree": 0, "too_close_to_tell": 1}, "mean_difference": -0.00333, "mean_absolute_difference_as_percent_of_the_mean_size": 10.2, "mean_absolute_difference_in_changes_between_members_as_percent_of_their_mean_size": 15.2}}}, {"quantity": "the change that the defect makes in an atom's O 1s binding energy, in eV", "methods_and_checks": ["XPS binding energies by ΔSCF in VASP 6.6.1, with plane waves to 420 eV and PAW potentials, in the meta-GGA r²SCAN, the meta-GGA LAK and the GGA PBEsol, each self-consistent. A binding energy is the total energy with one core electron taken from one atom, less the ground state's, with the atoms held. The valence electrons relax about the hole. The hole is spherical and has no spin, and the other core electrons are frozen, so there are no multiplets, spin–orbit splittings, satellites or widths. The structures were relaxed beforehand in our DFT code's r²SCAN. The runs have the one k-point (¼, ¼, 0), 0.2 eV of Gaussian smearing and no spin. The electron goes to the Fermi level, so the cell stays neutral. The hole's periodic images are removed by this study's own model of a Gaussian charge between grounded plates, with the oxide's calculated optical permittivity. The metal's electrons screen the hole, partly on its own atom, whose gain is counted in the bands within about 1 eV of the Fermi level. Holes are made only in the metal and within about 5.5 Å of it, since in so small a cell a further one and its images can pull the oxide's conduction band down to the Fermi level. The defect has the lowest form that a search found near its site, from starts that were built by rule or proposed by learned potentials. It's named as it was built, and its bonds show what it became. Only a few of the added and near atoms have a hole. Most near ones were picked for a bond to an added atom or for the largest change of their potential in our DFT code, so they aren't typical. The Fermi level sets its charge. Its own images are removed by that model too, with the static permittivity and a charge that is fitted to the far atoms' levels. Each binding energy is calculated as a difference from the same line in a gas, and put on an absolute scale by the measured O 1s at 539.9 eV in H₂O (as given in Huang, J. Chem. Theory Comput., 20, 7990, 2024). A shift uses no measured value. Against measurements, this study's HSE06 values (r²SCAN's at metals) were off on average by 0.32 eV (28.4%) in 55 shifts of atoms at interfaces or defects (with the right sign in 50 of the 51 of 0.3 eV or more), 0.33 eV (12.1%) in 16 shifts between layers (with the right sign in 16 of the 16 of 0.3 eV or more) and 0.42 eV (42% of a typical shift of 1 eV) in 38 lines counted from another element's or from a metal's Fermi level. Our marks are 25% with nine right signs in ten for each of the first two groups, and 0.5 eV for the third. By those, the first misses. Without GeO₂'s values, whose miss led us to change Ge's PAW file, the first group was 0.29 eV (26.6%) off, and the first misses. 49 more measured values have no calculated one. A measured peak's assignment to a bonding is itself often inferred, and some were measured on another shell, as Ga's and Ge's 3d. Of the shifts in the first two groups, O's 12 were 0.50 eV (32.1%) off. As a test of the frozen core, HSE06's shifts between gas molecules were set against all-electron ΔSCF in PySCF: O 1s was, on average over 15 shifts, 0.02 eV (1%) off. Each value is one atom's, in one small model, and atoms of one bonding differ by a few tenths of an eV in a glass. The core is frozen but for the hole."], "members": [{"member": "Mo(110) with 6.2 more O per nm²: H in place of O (built at O150), 1.0 Å outside the electrode's outer plane at interface 1: O227, 2.8 Å from the defect's centre, with bonds to three Al", "r²SCAN": 0.04, "LAK": 0.03, "PBEsol": 0.02}, {"member": "TiN(001) with 5.2 more O per nm²: H in place of O (built at O302), 1.8 Å into the amorphous Al₂O₃ from the electrode's outer plane at interface 1: O207, 2.7 Å from the defect's centre, with bonds to three Al", "r²SCAN": 0.12, "LAK": 0.14, "PBEsol": 0.1}, {"member": "W(110) with 6.2 more O per nm²: H in place of O (built at O244), 1.5 Å into the amorphous Al₂O₃ from the electrode's outer plane at interface 1: O246, 2.8 Å from the defect's centre, with bonds to two Al and two W", "note": "With the defect, O246 lies 1.6 Å from its own site in the clean stack; H260 lies 1.8 Å from the site of O244, on which it was put; 4 bonds beyond the defect's own atoms have formed or broken, so the changes include a rearrangement of the stack.", "r²SCAN": 0.74, "LAK": 0.75, "PBEsol": 0.67}], "agreement": {"margin": 0.1, "all methods": {"on_each_member's_sign": {"agree": 1, "disagree": 0, "too_close_to_tell": 2}, "on_each_pair's_order": {"agree": 2, "disagree": 0, "too_close_to_tell": 1}}, "LAK against r²SCAN": {"on_each_member's_sign": {"agree": 2, "disagree": 0, "too_close_to_tell": 1}, "on_each_pair's_order": {"agree": 2, "disagree": 0, "too_close_to_tell": 1}, "mean_difference": 0.00667, "mean_absolute_difference_as_percent_of_the_mean_size": 4.4, "mean_absolute_difference_in_changes_between_members_as_percent_of_their_mean_size": 4.3}, "PBEsol against r²SCAN": {"on_each_member's_sign": {"agree": 1, "disagree": 0, "too_close_to_tell": 2}, "on_each_pair's_order": {"agree": 2, "disagree": 0, "too_close_to_tell": 1}, "mean_difference": -0.0367, "mean_absolute_difference_as_percent_of_the_mean_size": 12.2, "mean_absolute_difference_in_changes_between_members_as_percent_of_their_mean_size": 7.1}}}]}